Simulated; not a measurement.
{"formula": "B4H10", "space_group": "P2_1/c", "property": "electric field gradients and quadrupole couplings", "method": {"name": "r²SCAN+rVV10", "program": "dft", "known_error": "In our tests on 74 crystals, 83 quadrupole couplings of various elements lay typically 10% from the measured ones, and within 25% four times in five, though small ones can be far off."}, "notes": ["The gradients are for atoms at rest. Vzz is the tensor's principal value of largest size. A coupling is the size of eQVzz/h, for the isotope's tabulated quadrupole moment Q (Stone, IAEA, INDC(NDS)-0833, 2021). A site's number counts its element's sites in the structure's order.", "Our tests had no ²H.", "The remaining notes are on the crystal's structure and ground state.", "In a crystal of molecules, the gap in r²SCAN+rVV10 was typically 35 to 45% narrower than by G₀W₀ in our tests."], "caution": "Some of these results are doubtful; see the notes after them.", "structure": {"cell": {"a": 5.64, "b": 9.886, "c": 8.805, "beta": 112.58}, "sites": [["B", "4e", 0.0694, 0.2083, 0.3918], ["B", "4e", 0.09, 0.5857, 0.2716], ["B", "4e", 0.2509, 0.7318, 0.2689], ["B", "4e", 0.3975, 0.5708, 0.2473], ["H", "4e", 0.0498, 0.565, 0.392], ["H", "4e", 0.0901, 0.1844, 0.5294], ["H", "4e", 0.1124, 0.0734, 0.3561], ["H", "4e", 0.1373, 0.7009, 0.6389], ["H", "4e", 0.192, 0.0156, 0.7336], ["H", "4e", 0.2351, 0.2275, 0.8733], ["H", "4e", 0.3073, 0.6994, 0.8877], ["H", "4e", 0.399, 0.5408, 0.1159], ["H", "4e", 0.4287, 0.0343, 0.1324], ["H", "4e", 0.442, 0.7096, 0.231]], "relaxed_in": "r²SCAN+rVV10", "starting_structure": "a calculated one from the Materials Project"}, "values": {"sites": {"B1": {"Vzz_1e21_V_per_m2": -2.44, "asymmetry": 0.98, "isotope": "11B", "quadrupole_coupling_size_MHz": 2.4, "highest_NQR_line_MHz": 1.38}, "B2": {"Vzz_1e21_V_per_m2": 1.25, "asymmetry": 0.95, "Vzz_axis": "at 90° to the line to its nearest atom, an H", "isotope": "11B", "quadrupole_coupling_size_MHz": 1.23, "highest_NQR_line_MHz": 0.7}, "B3": {"Vzz_1e21_V_per_m2": 1.25, "asymmetry": 0.95, "Vzz_axis": "at 90° to the line to its nearest atom, an H", "isotope": "11B", "quadrupole_coupling_size_MHz": 1.23, "highest_NQR_line_MHz": 0.702}, "B4": {"Vzz_1e21_V_per_m2": -2.51, "asymmetry": 0.95, "Vzz_axis": "at 30° to the line to its nearest atom, an H", "isotope": "11B", "quadrupole_coupling_size_MHz": 2.46, "highest_NQR_line_MHz": 1.4}, "H1": {"Vzz_1e21_V_per_m2": 2.06, "asymmetry": 0.04, "isotope": "2H", "quadrupole_coupling_size_MHz": 0.142, "highest_NQR_line_MHz": 0.108}, "H2": {"Vzz_1e21_V_per_m2": 1.96, "asymmetry": 0.04, "isotope": "2H", "quadrupole_coupling_size_MHz": 0.135, "highest_NQR_line_MHz": 0.103}, "H3": {"Vzz_1e21_V_per_m2": 1.15, "asymmetry": 0.97, "isotope": "2H", "quadrupole_coupling_size_MHz": 0.08, "highest_NQR_line_MHz": 0.079}, "H4": {"Vzz_1e21_V_per_m2": 1.15, "asymmetry": 0.97, "isotope": "2H", "quadrupole_coupling_size_MHz": 0.079, "highest_NQR_line_MHz": 0.079}, "H5": {"Vzz_1e21_V_per_m2": 1.16, "asymmetry": 0.99, "isotope": "2H", "quadrupole_coupling_size_MHz": 0.08, "highest_NQR_line_MHz": 0.08}, "H6": {"Vzz_1e21_V_per_m2": 1.99, "asymmetry": 0.06, "isotope": "2H", "quadrupole_coupling_size_MHz": 0.138, "highest_NQR_line_MHz": 0.105}, "H7": {"Vzz_1e21_V_per_m2": 2.05, "asymmetry": 0.05, "isotope": "2H", "quadrupole_coupling_size_MHz": 0.142, "highest_NQR_line_MHz": 0.108}, "H8": {"Vzz_1e21_V_per_m2": 1.93, "asymmetry": 0.04, "isotope": "2H", "quadrupole_coupling_size_MHz": 0.134, "highest_NQR_line_MHz": 0.102}, "H9": {"Vzz_1e21_V_per_m2": 1.98, "asymmetry": 0.05, "isotope": "2H", "quadrupole_coupling_size_MHz": 0.137, "highest_NQR_line_MHz": 0.104}, "H10": {"Vzz_1e21_V_per_m2": 1.16, "asymmetry": 0.97, "isotope": "2H", "quadrupole_coupling_size_MHz": 0.08, "highest_NQR_line_MHz": 0.079}}}, "ground_state": {"method": "r²SCAN+rVV10", "program": "dft", "energy_above_hull_meV_per_atom": 7, "magnetic_order": "none"}, "notes_on_the_results": {"notes": ["By Löwdin's projections, B1's p orbital along the axis of Vzz holds 1.07 electrons, and the two across it 0.68 each on average; B3's p orbital along the axis of Vzz holds 0.68 electrons, and the two across it 0.91 each on average; B4's p orbital along the axis of Vzz holds 1.07 electrons, and the two across it 0.67 each on average. These counts move charge from anions to cations, so they compare only between sites with like neighbours, and to about 0.03 electron. In our tests such counts followed large changes of a gradient, but not always those of about 10%.", "Where the asymmetry is near 1, Vzz's sign and axis say little."]}, "run_times": {"this_property": ["r²SCAN+rVV10 single point with electric field gradients (56 atoms, 90 k-points): 12 s on 16 vCPUs (AMD EPYC).", "r²SCAN+rVV10 single point (56 atoms, 90 k-points): 18 s on 16 vCPUs (AMD EPYC).", "Together these used 8.0 vCPU-minutes."]}}